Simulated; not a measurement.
{"formula": "FeCo2", "space_group": "P-1", "property": "relaxed structure and formation energy", "method": {"name": "r²SCAN", "program": "dft", "known_error": "On magnetic metals in our tests, it missed measured formation enthalpies by 0.08 eV per atom and volumes by 2% on average. Its competing phases and elements may have used any of our builds. Put on one zero, their energies agreed within 0.13 meV per atom in nine of ten, but about one magnetic run in fifty ended in another state."}, "notes": ["A learned potential took the relaxation's first steps, and DFT finished it. No distortion of lower symmetry was looked for, except any that an order of spins or orbitals brings, so the crystal may be unstable against one.", "The hull is built from a list of measured and predicted phases of these elements, in the same method. Most of those were relaxed by a learned potential and then loosely by DFT, which in a few left the potential's cell as it was.", "In our tests the cohesive energies of 22 transition metals missed by 0.4 eV per atom on average, and a compound carries its elements' errors in proportion.", "The states at the Fermi level are averaged over about 0.1 eV.", "A label such as Co1 counts that element's sites, in the structure's order.", "The formation energy is relative to ferromagnetic bcc Fe and ferromagnetic fcc Co (lower in r²SCAN than its usual form).", "r²SCAN puts the magnetic metals Cr, Fe and Co too low in energy beside many of their compounds, so one that has been made can seem unstable, most of all where that element is among its competing phases. In our tests, the formation energies of CoSb, Co₂P, Zr₂Co, HfCo₂, FeGe, FeSi and Cr₃Si lay about 0.1 to 0.2 eV per atom above measured ones, but those of Pt's alloys with Cr or Fe (CrPt₃, FePt, FePt₃ and Fe₃Pt) lay about as far below.", "r²SCAN can give a metal moments that are too large, or that the real one lacks, and can choose the wrong order."], "structure": {"cell": {"a": 2.447, "b": 4.679, "c": 6.151, "alpha": 77.82, "beta": 82.26, "gamma": 79.97}, "sites": [["Fe", "2i", 0.0863, 0.086, 0.1692], ["Co", "2i", 0.2429, 0.2519, 0.5012], ["Co", "2i", 0.4143, 0.4143, 0.8349]], "relaxed_in": "r²SCAN", "before_relaxation": {"source": "a calculated one from the Alexandria database", "space_group": "P-1", "cell": {"a": 2.454, "b": 4.736, "c": 6.111, "alpha": 77.27, "beta": 81.97, "gamma": 78.5}, "sites": [["Fe", "2i", 0.0821, 0.0866, 0.1664], ["Co", "2i", 0.2087, 0.248, 0.4995], ["Co", "2i", 0.4111, 0.4155, 0.8301]]}}, "values": {"formation_energy_eV_per_atom": -0.093, "energy_above_hull_meV_per_atom": 54, "cohesive_energy_eV_per_atom": 4.8, "band_gap_eV": 0.0, "states_at_fermi_level_per_eV_per_atom": 0.68, "unenhanced_sommerfeld_coefficient_mJ_per_K2_per_mol_of_atoms": 1.61, "density_g_per_cm3": 8.55, "volume_Å3_per_atom": 11.24, "magnetic_order": "ferromagnetic", "kind_of_order_is_decided_in_this_method": true, "net_moment_μB_per_formula_unit": 6.63, "dimensions_of_bonding": 3, "is_polar": false, "nearest_neighbours_Å": {"Co–Co": 2.41, "Fe–Co": 2.43}, "neighbours": {"Fe": "10 Co (5 at 2.43 to 2.45 and 5 at 2.81 to 2.83 Å) and 4 Fe (2 at 2.45, 1 at 2.49 and 1 at 2.84 Å)", "Co1": "10 Co (6 at 2.41 to 2.47 and 4 at 2.81 to 2.82 Å) and 4 Fe (2 at 2.43, 1 at 2.82 and 1 at 2.83 Å)", "Co2": "6 Fe (3 at 2.43 to 2.45 and 3 at 2.81 to 2.83 Å) and 8 Co (5 at 2.44 to 2.46 and 3 at 2.81 to 2.82 Å)"}, "lowest_mixture_of_other_formulas": [{"formula": "Fe3Co4", "space_group": "I4/mmm", "share_of_atoms": 0.778, "formation_energy_eV_per_atom": -0.189, "structure_is_from": "Alexandria"}, {"formula": "Co", "share_of_atoms": 0.222}], "energy_above_that_mixture_meV_per_atom": 54}, "notes_on_the_results": {"notes": ["Another structure of this formula, one from Alexandria in space group P4/mmm, lies 43 meV per atom below the crystal. That structure has a formation energy of −0.135 eV per atom and 11.3 Å³ per atom, and is listed with 6 atoms in its primitive cell. On its own mesh of k-points, that structure's gap is zero in r²SCAN."]}, "run_times": {"relaxation_and_ground_state": ["The learned potential PET-OMat, first guess at the structure, which DFT may not use (6 atoms): 6 s on 4 vCPUs (AMD EPYC).", "r²SCAN single point, 2 runs (6 atoms): 16 s (150 k-points, spin-polarised) and 16 s (490 k-points, light settings) on 4 vCPUs (Intel Xeon).", "r²SCAN single point, 43 runs (spin-polarised): from 8 s (6 atoms, 490 k-points, light settings) to 45 s (12 atoms, 245 k-points, light settings) on 16 vCPUs (Intel Xeon), summing to 13 min.", "r²SCAN relaxation, 4 runs (spin-polarised): from 36 s (6 atoms, 1,320 k-points, 4 steps) to 59 s (6 atoms, 576 k-points, 8 steps) on 16 vCPUs (Intel Xeon), summing to 3.1 min.", "r²SCAN single point with band energies, 3 runs (6 atoms, 1,320 k-points, bands at 524 k-points, spin-polarised): 35 to 50 s each on 16 vCPUs (Intel Xeon), summing to 2.0 min.", "Together these used 4.9 vCPU-hours."]}}